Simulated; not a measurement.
{"material": "amorphous Ge₂₈Se₇₂", "family": "infrared chalcogenide glasses", "design": {"base": "Se", "second": "Ge", "second_percent": 28, "third": null, "third_percent": 0, "fourth": null, "fourth_percent": 0}, "nominal_atomic_percent": {"Ge": 28.0, "Se": 72.0}, "method": "A learned potential (a NEP) cooled 6 melts of about 100 atoms (starting temperature 1200 K) at 0.7 K/ps, under 0.3 GPa, and another, PET-MAD, annealed them. r²SCAN+rVV10 then relaxed each glass's atoms and volume at 0 K. The melts were cooled under a load, which was chosen to bring six trial glasses near their measured densities. So fast a quench leaves more disorder than a real glass has, and the composition may really crystallise or unmix. VASP then calculated the cells in r²SCAN+rVV10 at one k-point, without spin. A cell counts as relaxed if no force is over 0.15 eV/Å. A learned potential proposes how the ions follow a strain or a field, and directions in which it slides are pinned. That can leave one cell's modulus a fifth too high. The moduli are Voigt's averages, an upper bound. Neighbours are counted within 0.4 Å of the sum of their covalent radii but not across four-membered rings, and their means are over the atoms. The mean bond length averages each kind of bond's median. The formation energy is from the elements' crystals and molecules, whose runs had their own cutoff and k-meshes, with no correction. The electrons' responses are plain r²SCAN's. The spectrum is of independent electrons on a finer mesh, with the empty bands raised by HSE06's shift. Tauc's line is fitted where α is 100,000 to 400,000 per cm. The index is at 1550 nm, from that spectrum alone. The index leaves out the defects' absorption, below the Tauc gap or under 0.25 eV in r²SCAN. A nearly gapless cell's index can be a fifth from the others'.", "check_against_measurements": {"summary": "Against measurements on chalcogenide films and glasses, this method's mean error, and its root-mean-square error in a change, were: density 3% low and 4% (32 cases, and 1 with no value); Young's modulus 14% low and 20% (32 cases); index 7% high and 11% (18 cases); dielectric constant κ 4% high and 24% (8 cases, and 2 with no value); Tauc gap 22% low and 29% (27 cases). Over amorphous materials of all sorts, they were 1% high and 2% for 50 bond lengths, and 1% high and 13% for 53 coordination numbers. Between like materials the Tauc gap did no better than predicting no change. There were too few cases to judge dielectric constant κ. No formation energy or thermal conductivity was compared.", "properties": {"density": {"bar": "met", "least_change_taken_as_resolved": "10%"}, "Young's modulus": {"bar": "missed, with an error in a change of 20%, against a bar of 13% and 44% for predicting no change", "least_change_taken_as_resolved": "22%"}, "refractive index": {"bar": "missed, with an error in a change of 11%, against a bar of 3.5% and 22% for predicting no change", "least_change_taken_as_resolved": "13%"}, "mean bond length": {"bar": "missed, with an error in a change of 2.7% among films, against a bar of 2% and 22% for predicting no change", "least_change_taken_as_resolved": "4%"}, "mean coordination number": {"bar": "missed, with an error in a change of 13% (15% among films), against a bar of 10% and 69% for predicting no change", "least_change_taken_as_resolved": "17%"}}, "failed": {"Tauc gap, between like materials": "an error in a change of 29%, against a bar of 9% and 24% for predicting no change"}}, "remarks": ["Tauc's line is fitted to the cells' mean r²SCAN spectrum of independent electrons, raised by that much, where α is 100,000 to 400,000 cm⁻¹."], "density_g_per_cm3": {"mean": 4.188, "standard_error": 0.028, "cells": 6}, "youngs_modulus_gpa": {"mean": 14.617, "standard_error": 0.711, "cells": 6}, "refractive_index": {"mean": 2.457, "standard_error": 0.028, "cells": 4}, "static_dielectric_constant": {"mean": 8.101, "standard_error": 0.218, "cells": 4}, "tauc_gap_ev": {"mean": 1.763, "standard_error": 0.044, "cells": 4}, "mean_coordination": {"mean": 2.563, "standard_error": 0.003, "cells": 6}, "mean_bond_length_angstrom": {"mean": 2.378, "standard_error": 0.001, "cells": 6}, "formation_energy_ev_per_atom": {"mean": -0.169, "standard_error": 0.002, "cells": 6}, "reuss_lower_bound_on_youngs_modulus_gpa": 10.799, "neighbours": {"Ge": {"Se": {"number": 3.976, "median_distance_angstrom": 2.38}}, "Se": {"Ge": {"number": 1.546, "median_distance_angstrom": 2.38}, "Se": {"number": 0.463, "median_distance_angstrom": 2.358}}}, "spectrum": {"note": "Near and below the gap it includes the defect states that so fast a quench leaves.", "photon_energy_ev": [0.8, 1.3, 1.8, 2.3, 2.8, 3.3, 3.8, 4.3, 4.8], "epsilon_2": [0.0, 0.001, 0.241, 1.107, 3.263, 5.238, 5.646, 5.181, 5.613]}, "notes_on_the_results": {"remarks": ["HSE06's highest filled and lowest empty levels at Γ, which may be a defect's, lie 1.34, 2.12, 1.43, 1.76 eV apart in the cells. It puts the six levels on each side of the gap 0.62 eV further apart, on average, than r²SCAN does.", "The cells' own indices are 2.484, 2.388, 2.518, 2.437, and those cells' mean density is 4.184 g/cm³."]}, "run_times": ["melt and quench on a learned NEP in LAMMPS, and an anneal on PET-MAD-S 1.6, 6 runs (100 atoms): 864 to 1,158 s each on 4 vCPUs (AMD EPYC).", "r²SCAN+rVV10 relaxation in VASP, 6 runs (100 atoms): 615 to 1,550 s each on 16 vCPUs (AMD EPYC).", "r²SCAN response to a field in VASP, 4 runs (100 atoms): 1,996 to 2,780 s each on 16 vCPUs (AMD EPYC).", "r²SCAN+rVV10 force constants in VASP, 4 runs (100 atoms): 404 to 730 s each on 16 vCPUs (AMD EPYC, Intel Xeon).", "r²SCAN+rVV10 elastic constants in VASP, 6 runs (100 atoms): 612 to 1,128 s each on 16 vCPUs (AMD EPYC, Intel Xeon).", "HSE06 levels in VASP, 4 runs (100 atoms): 145 to 221 s each on 16 vCPUs (AMD EPYC, Intel Xeon).", "r²SCAN optical spectrum in VASP, 4 runs (100 atoms): 392 to 854 s each on 16 vCPUs (AMD EPYC, Intel Xeon)."]}